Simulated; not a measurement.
{"formula": "ScRhP", "space_group": "P2_1/m", "property": "Bader charges", "method": {"name": "r²SCAN, with Bader's analysis of the density", "program": "our DFT code", "known_error": "In our tests on over 100 crystals, our DFT code's and VASP's mean charges of an element differed by 0.01 e in the median, and by about 0.3 e at most, in perchlorates, where our DFT code's match a calculation with all the electrons."}, "notes": ["Sites are numbered by element in the order of the structure's list, and are given only where an element's atoms differ by 0.05 e or more.", "A Bader charge is not an oxidation state: in a salt it's usually smaller, and in an alloy it also counts how the atoms share the space.", "Our own script averages the atoms' charges, and gives any maximum of the density on a bond between two like atoms of a non-metal or metalloid to those atoms.", "Electrons between the atoms, as in an electride, count as an atom's unless the density has a maximum there."], "caution": "The crystal's structure or ground state is in some doubt; see the notes after the results.", "structure": {"cell": {"a": 6.497, "b": 3.74, "c": 11.189, "beta": 90.93}, "sites": [["Sc", "2e", 0.0245, 0.25, 0.2088], ["Sc", "2e", 0.5338, 0.25, 0.1176], ["Sc", "2e", 0.6515, 0.25, 0.4209], ["Rh", "2e", 0.0087, 0.25, 0.5936], ["Rh", "2e", 0.1544, 0.25, 0.9584], ["Rh", "2e", 0.6388, 0.25, 0.7056], ["P", "2e", 0.2329, 0.25, 0.4173], ["P", "2e", 0.2704, 0.25, 0.7504], ["P", "2e", 0.7624, 0.25, 0.9184]], "relaxed_in": "r²SCAN", "starting_structure": "a calculated one from the Alexandria database"}, "values": {"mean_charges_e": {"Sc": 1.6, "Rh": -0.59, "P": -1.02}, "charges_of_unlike_sites_e": {"Rh1": -0.49, "Rh2": -0.64, "Rh3": -0.62, "P1": -0.85, "P2": -1.2, "P3": -1.0}, "mean_basin_volumes_Å3": {"Sc": 10.2, "Rh": 17.5, "P": 17.6}}, "ground_state": {"method": "r²SCAN", "program": "our DFT code", "energy_above_hull_meV_per_atom": 8, "magnetic_order": "none"}, "notes_on_the_results": {"notes": ["The remaining notes are on the crystal's structure and ground state.", "The crystal lies 8 meV per atom above another structure of this formula, one built by analogy with a form of ScCoP, in space group Pnma."]}, "run_times": {"this_property": ["Our DFT code, r²SCAN single point with Bader charges (18 atoms, 336 k-points): 13 s on 16 vCPUs (AMD EPYC)."]}}